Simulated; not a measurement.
{"formula": "SrLaAl3O7", "space_group": "Cmm2", "property": "elastic stiffness", "method": {"name": "r²SCAN, from the stresses under strains of about 1% with the atoms relaxed, at 0 K", "program": "dft", "known_error": "In our tests of r²SCAN on semiconductors and insulators without moments, the bulk modulus was typically 6% from the measured one (167 crystals), and the shear modulus 4%, mostly too high (57)."}, "notes": ["The constants are the independent ones, in Voigt's notation, with x along a and y in the plane of a and b.", "The first three moduli are a polycrystal's, as Hill's means of Reuss's and Voigt's bounds, and they give the sound speeds and the Debye temperature. The hydrostatic bulk modulus is a single crystal's, in the limit of zero pressure. The minimum conductivity is Cahill's estimate of what vibrations alone would carry in the same solid fully disordered, at high temperature, and isn't the crystal's.", "An elastically stable crystal can still have unstable vibrations.", "The remaining notes are on the crystal's structure and ground state.", "The gap in r²SCAN is typically 20 to 30% too narrow, by our tests."], "structure": {"cell": {"a": 11.126, "b": 11.202, "c": 5.23}, "sites": [["Sr", "4d", 0.161, 0, 0], ["La", "4e", 0, 0.3363, 0.0176], ["Al", "4c", 0.25, 0.25, 0.5092], ["Al", "4d", 0.357, 0, 0.547], ["Al", "4e", 0, 0.1431, 0.4715], ["O", "2a", 0, 0, 0.3463], ["O", "2b", 0, 0.5, 0.6904], ["O", "4d", 0.3664, 0, 0.215], ["O", "4e", 0, 0.1496, 0.8021], ["O", "8f", 0.1238, 0.2134, 0.3189], ["O", "8f", 0.2082, 0.3742, 0.6951]], "relaxed_in": "r²SCAN", "starting_structure": "a calculated one from the Materials Project"}, "values": {"bulk_modulus_GPa": 119, "shear_modulus_GPa": 58.8, "young_modulus_GPa": 151, "poisson_ratio": 0.29, "elastically_stable": true, "elastic_constants_GPa": {"C11": 207, "C12": 71.7, "C13": 66.3, "C22": 241, "C23": 79.9, "C33": 191, "C44": 51.8, "C55": 46.1, "C66": 60.3}, "density_g_per_cm3": 4.27, "hydrostatic_bulk_modulus_GPa": 118, "bulk_modulus_bounds_GPa": [118, 119], "shear_modulus_bounds_GPa": [57.8, 59.7], "universal_anisotropy_index": 0.18, "bulk_over_shear_modulus": 2.02, "young_moduli_along_x_y_z_GPa": [175, 197, 155], "linear_compressibilities_along_x_y_z_per_TPa": [3.03, 2.16, 3.28], "longitudinal_sound_speed_km_per_s": 6.79, "transverse_sound_speed_km_per_s": 3.71, "mean_sound_speed_km_per_s": 4.14, "debye_temperature_K": 516, "minimum_lattice_thermal_conductivity_W_per_m_K": 1.4}, "ground_state": {"method": "r²SCAN", "program": "dft", "energy_above_hull_meV_per_atom": 2, "magnetic_order": "none"}, "run_times": {"this_property": ["r²SCAN relaxation in a fixed cell for the elastic constants, 3 runs (24 atoms, 54 k-points, 5 steps): 81 to 97 s each on 4 vCPUs, summing to 4.5 min.", "r²SCAN relaxation in a fixed cell for the elastic constants, 4 runs (24 atoms, 54 k-points): from 19 s (3 steps) to 32 s (6 steps) on 16 vCPUs, summing to 1.8 min.", "Together these used 46 vCPU-minutes."]}}